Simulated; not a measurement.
{"formula": "Sr3Mg2Cu2As4", "space_group": "P-3m1", "property": "phonon spectrum", "method": {"name": "harmonic phonons by finite displacements in r²SCAN", "program": "The DFT code for the forces and phonopy 4.13 for the interpolation, with our own scripts for the force constants and sums", "known_error": "In our tests of r²SCAN on insulators without moments, the highest optical frequency at Γ, without any longitudinal shift, was typically 1.3% from the measured one (91 crystals) and the entropy at 298 K 1.2% (62), with nine in ten within about 6 and 4%, but one soft polar mode was 30% too low."}, "notes": ["The force constants are from frozen waves at 4 distinct wavevectors, on a superlattice that is at least 8 Å across.", "The LO–TO splitting is from Born charges and ε∞ found by perturbation theory with r²SCAN.", "The optical frequencies at Γ are without the shift of the longitudinal modes.", "On a superlattice under 10 Å across the displacements may be off by 5% or more, since it has few of the long waves on which they rest.", "The sums over the modes are given whether or not the crystal survives to each temperature, and leave out anharmonicity and thermal expansion.", "An instability between the calculated wavevectors could be missed, as could a weak one to a uniform strain.", "The Debye temperature is that of a Debye spectrum with the same mean frequency, and can lie far from the usual one, which rests on the sound waves.", "The dispersion's lines are in the reciprocal axes of the conventional cell, and run from Γ up to the wave that doubles the primitive cell. A point with * is interpolated, which is least sure for the lowest branches, and can make a real mode imaginary. At ζ = 0 the longitudinal modes have their shift for that direction. On a superlattice under 10 Å across, a low mode with * can be off by half or more, as one was in our test of HfVGe."], "values": {"has_imaginary_modes": false, "highest_frequency_cm-1": 326, "optical_frequencies_at_gamma_cm-1": [56, 56, 59, 59, 85, 86, 95, 95, 105, 105, 120, 120, 124, 126, 126, 127, 140, 151, 174, 178, 178, 179, 179, 192, 257, 271, 271, 290, 290, 290], "highest_longitudinal_frequency_at_gamma_cm-1": 302, "frequencies_at_zone_boundary_cm-1": {"A": [29, 29, 31, 31, 45, 47, 77, 77, 84, 84, 104, 112, 112, 115, 115, 122, 127, 127, 134, 142, 178, 178, 178, 179, 179, 182, 192, 257, 271, 271, 289, 289, 302], "L": [82, 84, 94, 94, 98, 98, 99, 99, 100, 104, 108, 115, 116, 123, 129, 130, 136, 141, 143, 154, 158, 169, 177, 186, 186, 188, 189, 227, 228, 258, 288, 301, 326], "M": [82, 87, 92, 92, 95, 98, 100, 101, 102, 104, 107, 113, 121, 124, 124, 134, 135, 136, 150, 152, 157, 169, 177, 186, 186, 188, 189, 227, 228, 258, 288, 301, 326]}, "dispersion_cm-1": {"(ζ, 0, 0)": {"ζ = 0": [0, 0, 0, 56, 56, 59, 59, 85, 86, 95, 95, 105, 105, 120, 124, 126, 126, 127, 129, 140, 151, 174, 178, 179, 179, 190, 192, 257, 271, 287, 289, 289, 290], "ζ = 1/4*": [59, 64, 73, 74, 77, 79, 99, 101, 105, 107, 109, 112, 119, 120, 125, 127, 128, 130, 133, 141, 143, 156, 167, 182, 184, 189, 196, 232, 250, 264, 289, 301, 316], "ζ = 1/2": [82, 87, 92, 92, 95, 98, 100, 101, 102, 104, 107, 113, 121, 124, 124, 134, 135, 136, 150, 152, 157, 169, 177, 186, 186, 188, 189, 227, 228, 258, 288, 301, 326]}, "(ζ, ζ, 0)": {"ζ = 0": [0, 0, 0, 56, 56, 59, 59, 85, 86, 95, 95, 105, 105, 120, 124, 126, 126, 127, 129, 140, 151, 174, 178, 179, 179, 190, 192, 257, 271, 287, 289, 289, 290], "ζ = 1/3*": [91, 91, 102, 102, 102, 103, 104, 107, 107, 112, 113, 121, 121, 121, 128, 128, 143, 143, 149, 149, 159, 164, 164, 178, 178, 193, 197, 217, 217, 270, 304, 304, 304], "ζ = 1/2": [82, 87, 92, 92, 95, 98, 100, 101, 102, 104, 107, 113, 121, 124, 124, 134, 135, 136, 150, 152, 157, 169, 177, 186, 186, 188, 189, 227, 228, 258, 288, 301, 326]}, "(0, 0, ζ)": {"ζ = 0": [0, 0, 0, 56, 56, 59, 59, 85, 86, 95, 95, 105, 105, 120, 120, 124, 126, 126, 127, 151, 174, 178, 178, 179, 179, 185, 192, 257, 271, 271, 289, 289, 302], "ζ = 1/4*": [15, 15, 23, 44, 44, 67, 69, 69, 90, 90, 99, 108, 108, 118, 118, 123, 126, 126, 130, 147, 176, 178, 178, 179, 179, 184, 192, 257, 271, 271, 289, 289, 302], "ζ = 1/2": [29, 29, 31, 31, 45, 47, 77, 77, 84, 84, 104, 112, 112, 115, 115, 122, 127, 127, 134, 142, 178, 178, 178, 179, 179, 182, 192, 257, 271, 271, 289, 289, 302]}}, "density_of_states": {"bin_width_cm-1": 20, "percent_of_modes": [0, 0, 2, 4, 14, 19, 17, 9, 5, 11, 1, 3, 2, 3, 3, 5, 1]}, "mean_frequency_cm-1": 153, "mean_frequency_by_element_cm-1": {"Sr": 114, "Mg": 250, "Cu": 125, "As": 147}, "debye_temperature_of_the_mean_frequency_K": 293, "widest_gap_cm-1": 17, "branch_groups": [{"branches": 27, "range_cm-1": [0, 197], "kinetic_energy_percent": {"As": 41, "Sr": 33, "Cu": 22}}, {"branches": 6, "range_cm-1": [214, 326], "kinetic_energy_percent": {"Mg": 84, "As": 14}}], "zero_point_energy_meV_per_atom": 28.4, "vibrational_free_energy_meV_per_atom": {"50 K": 28, "100 K": 24, "200 K": 3, "298 K": -29, "600 K": -169, "1000 K": -415}, "vibrational_entropy_J_per_K_mol_atoms": {"50 K": 3.6, "100 K": 12.4, "200 K": 26.3, "298 K": 35.5, "600 K": 52.4, "1000 K": 65.1}, "isochoric_heat_capacity_J_per_K_mol_atoms": {"50 K": 8.3, "100 K": 17.0, "200 K": 22.3, "298 K": 23.7, "600 K": 24.6, "1000 K": 24.8}, "isochoric_specific_heat_at_298_K_J_per_g_K": 0.353, "mean_on_site_force_constant_N_per_m": {"Sr": 71, "Mg": 96, "Cu": 63, "As": 108}, "rms_displacement_along_one_axis_at_298_K_Å": {"Sr": 0.092, "Mg": 0.094, "Cu": 0.101, "As": 0.086}, "rms_displacement_along_one_axis_at_0_K_Å": {"Sr": 0.043, "Mg": 0.056, "Cu": 0.048, "As": 0.042}, "rms_displacement_by_axis_at_298_K_Å": {"Sr": {"c": 0.091, "perpendicular to c": 0.093}, "Mg": {"c": 0.094, "perpendicular to c": 0.095}, "Cu": {"c": 0.104, "perpendicular to c": 0.099}, "As": {"c": 0.093, "perpendicular to c": 0.082}}}, "structure": {"cell": {"a": 4.317, "c": 15.979}, "sites": [["Sr", "1a", 0, 0, 0], ["Sr", "2c", 0, 0, 0.265], ["Mg", "2d", "1/3", "2/3", 0.4405], ["Cu", "2d", "1/3", "2/3", 0.867], ["As", "2d", "1/3", "2/3", 0.1325], ["As", "2d", "1/3", "2/3", 0.6113]], "relaxed_in": "r²SCAN", "starting_structure": "a calculated one from the Alexandria database"}, "ground_state": {"method": "r²SCAN", "program": "dft", "energy_above_hull_meV_per_atom": 7, "magnetic_order": "none"}, "notes_on_the_results": {"notes": ["The zone's boundary is listed only where a wave doubles the cell. The softest mode there has 39% of its kinetic energy on Sr, 33% on As and 28% on Cu, and moves the atoms mostly perpendicular to c.", "The remaining notes are on the crystal's structure and ground state.", "At its size, the gap in r²SCAN is typically 20 to 40% too narrow, by our tests, and can be under half the real one."]}, "run_times": {"this_property": ["r²SCAN single point (11 atoms, 288 k-points): 24 s on 4 vCPUs (AMD EPYC).", "r²SCAN single point, 42 runs: from 19 s (11 atoms, 288 k-points) to 74 s (22 atoms, 144 k-points) on 16 vCPUs (AMD EPYC), summing to 35 min.", "r²SCAN DFPT permittivity and Born charges with their ground state (11 atoms, 98 k-points, 242-point k-mesh for the density and further k-points of its own for the field's response): 90 s on 16 vCPUs (AMD EPYC).", "phonopy, phonon spectrum and thermal properties from given force constants (11 atoms): 7 s on 4 vCPUs (Intel Xeon).", "phonopy, phonon density of states from given force constants (11 atoms): 3 s on 4 vCPUs (Intel Xeon).", "phonopy, phonon dispersion from given force constants (11 atoms): 1 s on 4 vCPUs (Intel Xeon).", "Together these used 9.8 vCPU-hours."]}}